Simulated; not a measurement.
{"formula": "Sn", "space_group": "Pm-3m", "property": "optical response and colour of a metal", "method": {"name": "r²SCAN", "program": "dft", "known_error": "In our tests on 21 metals, its reflectance near 633 nm missed the measured one by 4 percentage points in the median, but by 19 to 28 in copper, TiN and AuAl₂, and in an earlier test by 38 in VN."}, "notes": ["The spectrum is that of independent particles, without local fields or spin–orbit coupling. The free electrons' damping isn't calculated, but taken as 0.1 eV. The transitions between bands are smeared by 0.1 eV, and their lifetimes, which would smooth peaks and dips, are left out.", "A reflectance is a flat surface's at normal incidence, and the colour is that of its mirror reflection in daylight. They and ε are means over polarisations. The film is free-standing and has that mean ε, and the sunlight is AM1.5G. The sphere is far smaller than the wavelength, and a value for a range is a mean over photon energy.", "The lowest plasmon is taken as the first energy at which ε₁ rises through zero with an ε₂ under 2, or under 5 if that zero is sharp. The strongest peak of energy loss can lie far higher. Over 8 eV ε₁ often grazes zero, so the plasmon can be many eV wide, and another zero could have counted. Its energy hasn't been tested against measurement.", "The remaining notes are on the crystal's structure and ground state.", "r²SCAN puts grey tin, the reference for Sn, about 0.1 eV per atom too far below white tin, the metal (against the real difference in Mehl et al., arXiv:2010.07168). So a metal's formation energy can be about 0.1 eV too high for each Sn atom, as our fit to measured intermetallics also finds, with a wide scatter. That changes its energy above the hull only where elemental Sn is a competing phase."], "caution": "The crystal's structure or ground state is in some doubt; see the notes after the results.", "values": {"unscreened_plasma_energy_of_free_electrons_eV": 10.31, "lowest_plasmon_eV": 13.71, "interband_onset_eV": null, "reflectance_percent": {"450 nm": 92, "550 nm": 93, "633 nm": 94, "650 nm": 94}, "permittivity_at_633_nm": {"ε1": -38, "ε2": 8.1}, "interband_ε2": {"0.5 eV": 29, "0.75 eV": 41, "1 eV": 104, "1.25 eV": 33, "1.5 eV": 16, "2 eV": 6.3, "3 eV": 2.4, "5 eV": 4.4}, "plasmonic_quality_−ε1/ε2_at_633_nm": 4.7, "colour_CIELAB": {"L*": 97, "a*": 0, "b*": 1, "C*": 1}, "sunlight_absorbed_by_an_opaque_piece_percent": 7, "daylight_through_a_10_nm_film_percent": 20, "absorption_of_a_small_sphere_in_water_um2_per_um3": {"400 to 700 nm": 3.4, "700 to 1350 nm": 0.63}, "mean_interband_ε2_from_800_to_2500_nm": 47}, "structure": {"cell": {"a": 3.056}, "sites": [["Sn", "1a", 0, 0, 0]], "relaxed_in": "r²SCAN", "starting_structure": "a calculated one from the Open Quantum Materials Database"}, "ground_state": {"method": "r²SCAN", "program": "dft", "energy_above_hull_meV_per_atom": 142, "magnetic_order": "none"}, "notes_on_the_results": {"notes": ["With the transitions between bands, the lowest plasmon lies at 13.71 eV, where the mean ε₁ rises through zero and ε₂, with the free electrons' part, is 0.20.", "Up to 8 eV, the mean ε₂ of the transitions between bands has local peaks of 107 at 1.0 eV and 8.0 at 5.4 eV. It is already over 1 at 0.3 eV, the lowest energy that is looked at, so no onset is given. But it falls under 1 higher up. Counting only energies below 5 eV, it stays there longest from 4.07 eV, and that stretch ends at 4.60 eV. A clear window, in which it stays under 1 just above the plasmon, is looked for only where the plasmon lies under 5 eV.", "Between 0.5 and 5 eV, a small sphere of it in water absorbs with its most prominent peak at 4.44 eV, where its cross-section for each volume is 517 μm² per μm³ and ε is −3.5 + 0.92i. The sphere's plasmon needs ε₁ near −3.5 and a small ε₂.", "The remaining notes are on the crystal's structure and ground state.", "Another structure of this formula, a measured one (COD 9008568) in space group Fd-3m, lies 142 meV per atom below the crystal."]}, "run_times": {"this_property": ["r²SCAN single point with independent-particle optics (1 atom, 2,048 k-points, 17 bands, k·p interpolation between the k-points): 10 s on 4 vCPUs (AMD EPYC)."]}}